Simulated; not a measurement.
{"formula": "BaZnAsF", "space_group": "P4/nmm", "property": "point defect", "of": {"defect": "La on Ba's site"}, "method": {"name": "HSE06 supercell at one k-point, with the atoms held where r²SCAN left them after a search in PBEsol, and corrected for its size", "program": "VASP 6.6.1, with our DFT code for the band gap and the permittivities, and pydefect 0.10.1 for the correction"}, "notes": ["Charges from +1 to −1 were calculated, in a supercell of 48 atoms whose images lie 9.5 Å apart. There, at one mean-value k-point, away from Γ, VASP relaxed eight defect structures with PBEsol, and then, with r²SCAN, the best at each charge that the defect held. A relaxation stops, often at its first step in the second functional, once it is predicted to gain under 4 meV more in the first or 8 meV in the second, and that gain is counted. One that runs out of steps may have up to 50 meV left. The size correction (after Kumagai and Oba) uses a static permittivity of 13.5 to 17.8 by axis.", "Only the nearest neighbours are listed, so longer bonds may be left out.", "A shallow level's depth isn't the hybrid's own, since the model takes its mass and permittivity from the study in r²SCAN."], "caution": "Some of these results are doubtful; see the notes after them.", "values": {"host_band_gap_eV": 1.01, "stable_charges": [1, 0], "transition_levels": [{"charges": "+1/0", "above_valence_band_eV": 0.99, "below_conduction_band_eV": 0.01, "kind": "shallow donor"}]}, "structure": {"origin_choice": 2, "cell": {"a": 4.234, "c": 9.566}, "sites": [["Ba", "2c", 0.25, 0.25, 0.3366], ["Zn", "2a", 0.75, 0.25, 0], ["As", "2c", 0.25, 0.25, 0.8455], ["F", "2b", 0.75, 0.25, 0.5]], "relaxed_in": "r²SCAN", "starting_structure": "a calculated one from the Materials Project"}, "ground_state": {"method": "r²SCAN", "program": "our DFT code", "energy_above_hull_meV_per_atom": 0, "magnetic_order": "none"}, "notes_on_the_results": {"notes": ["VASP then ran HSE06 on two of the defect's structures and on the perfect cell, with the atoms held. Those are the states that were stable in r²SCAN or might become so, with any other spin that lay lowest in PBEsol but that neither of the two could hold, and the hybrid hasn't tested any other charge. The valence-band top is the perfect cell's highest level, moved by r²SCAN's step from its k-point to the true top, and the gap of 1.0 eV is HSE06's by our DFT code.", "As the Fermi level rises through the gap, the defect's charge goes from +1 to 0. (+1/0) is shallow: no deeper state of its electron was found, and a hydrogen-like model with a calculated band mass of 0.23 free-electron masses binds it by roughly 0.012 eV. No negative state was found to be stable in the gap.", "Counting from the valence-band top, the study from r²SCAN's energies, in the same gap, has (+1/0) shallow, about 0.012 eV from the conduction-band bottom by a hydrogen-like model.", "At a charge of +1, it has 4 F at 2.39 Å and 4 As at 3.40 Å, where Ba had 4 F at 2.63 Å and 4 As at 3.46 Å.", "In HSE06 some of the charge is in a band at a charge of 0, so that state is left out.", "Where La has a partly filled d or f shell, its levels are less sure, since its structures and spins come from semilocal functionals, and a hybrid too can misplace such a shell. At a charge of −1 the extra electrons spread widely from each of the search's usual starting structures that settled in PBEsol, whose conduction band lies too low. So three distorted starting structures were relaxed again at a k-point where that band lies 0.74 eV higher. None gave a settled structure with those electrons localised in the gap. A DX centre isn't ruled out.", "These further numbers aren't settled. A state at a charge of 0 isn't counted, since some of the charge is in a band. If it is counted, then by HSE06's own states, at +1 and 0, (+1/0) lies 0.60 eV inside the conduction band. The energy of so spread an electron depends on the cell. At its one k-point, the perfect crystal's lowest empty level lies 0.90 eV above the conduction-band bottom, and the electron gains up to 0.13 eV by exchange with itself.", "The remaining notes are on the crystal's structure and ground state.", "At its size, the gap in r²SCAN is typically 20 to 40% too narrow, by our tests, and can be under half the real one."], "on_the_method": {"known_error": "Twenty donors' levels were 0.13 eV from measured ones on average, but the eight deeper than 0.1 eV were 0.3 off and the worst 1.2."}}, "run_times": {"this_property": ["Our DFT code, r²SCAN single point (8 atoms, 64 k-points): 8 s on 4 vCPUs (AMD EPYC).", "Our DFT code, HSE06 single point (8 atoms, 147 k-points): 38 s on 16 vCPUs (AMD EPYC).", "Our DFT code, r²SCAN single point with band energies (8 atoms, 147 k-points, bands at 4 k-points): 7 s on 4 vCPUs (AMD EPYC).", "Our DFT code, r²SCAN DFPT Γ-point phonons, permittivity and Born charges with their ground state (8 atoms, 256 k-points, further k-points of its own for the field's response): 78 s on 16 vCPUs (AMD EPYC).", "pydefect, finite-size charge corrections, 9 runs: 2 to 3 s each on 4 vCPUs (AMD EPYC), summing to 21 s.", "Its runs, timed or not, include those on the perfect crystal, and the semilocal search for the defect's structures."]}}